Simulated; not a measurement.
{"formula": "Sc2RuBi", "space_group": "P4/mmm", "property": "electric field gradients and quadrupole couplings", "method": {"name": "r²SCAN", "program": "dft", "known_error": "In our tests on 74 crystals, 83 quadrupole couplings of various elements lay typically 10% from the measured ones, and within 25% four times in five, though small ones can be far off."}, "notes": ["The gradients are for atoms at rest. Vzz is the tensor's principal value of largest size. A coupling is the size of eQVzz/h, for the isotope's tabulated quadrupole moment Q (Stone, IAEA, INDC(NDS)-0833, 2021, and for Bi arXiv:2503.19488). The gradients are calculated with harder PAW data than usual, which can change the gradients at elements other than Bi by about a tenth.", "Spin–orbit coupling is left out, which can move the gradients at and beside Bi. In our tests it moved some heavy elements' by next to nothing, and Bi's in Bi₂Se₃ by over half."], "caution": "Some of these results are doubtful; see the notes after them.", "structure": {"cell": {"a": 3.265, "c": 7.939}, "sites": [["Sc", "2g", 0, 0, 0.1931], ["Ru", "1c", 0.5, 0.5, 0], ["Bi", "1d", 0.5, 0.5, 0.5]], "relaxed_in": "r²SCAN", "starting_structure": "a calculated one from the Alexandria database"}, "values": {"sites": {"Sc": {"Vzz_1e21_V_per_m2": 0.75, "asymmetry": 0.0, "isotope": "45Sc", "quadrupole_coupling_size_MHz": 3.99, "highest_NQR_line_MHz": 0.854}, "Ru": {"Vzz_1e21_V_per_m2": 8.47, "asymmetry": 0.0, "isotope": "101Ru", "quadrupole_coupling_size_MHz": 94.2, "highest_NQR_line_MHz": 28.3}, "Bi": {"Vzz_1e21_V_per_m2": -30.4, "asymmetry": 0.0, "Vzz_axis": "along c", "isotope": "209Bi", "quadrupole_coupling_size_MHz": 310, "highest_NQR_line_MHz": 51.7}}}, "ground_state": {"method": "r²SCAN", "program": "dft", "energy_above_hull_meV_per_atom": 124, "magnetic_order": "none"}, "notes_on_the_results": {"notes": ["By Löwdin's projections, Bi's p orbital along the axis of Vzz holds 1.37 electrons, and the two across it 1.14 each on average. These counts move charge from anions to cations, so they compare only between sites with like neighbours, and to about 0.03 electron. In our tests such counts followed large changes of a gradient, but not always those of about 10%.", "At Sc and Ru, a coarser mesh of k-points may change the gradient by up to a quarter, or by 0.04 × 10²¹ V/m² where it is small."]}, "run_times": {"this_property": ["r²SCAN single point with electric field gradients (4 atoms, 11,520 k-points, 800 eV cutoff): 29 s on 16 vCPUs (AMD EPYC).", "r²SCAN single point with electric field gradients (4 atoms, 4,536 k-points, 800 eV cutoff): 38 s on 4 vCPUs (AMD EPYC).", "r²SCAN single point (4 atoms, 2,400 k-points): 20 s on 4 vCPUs (AMD EPYC).", "Together these used 12 vCPU-minutes."]}}